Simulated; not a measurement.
{"formula": "MgNiGe2", "space_group": "P4/nmm", "property": "plasma frequency and Fermi velocity", "method": {"name": "r²SCAN", "program": "The DFT code and BoltzTraP2 26.3.1", "known_error": "In our tests on 28 metals, its plasma frequencies missed the measured ones by 13% in the median and were mostly too high, most of all in the magnets Fe and FeSn, at 1.7 and 2.6 times the measured."}, "notes": ["BoltzTraP2 interpolated the bands from 165 irreducible k-points. The sums over the Fermi surface are at 300 K, without spin–orbit coupling. The plasma frequency is Drude's, unscreened. All electrons are taken to have one mean free path λ, which isn't calculated. Correlations that make electrons heavier are left out."], "structure": {"origin_choice": 2, "cell": {"a": 3.743, "c": 9.003}, "sites": [["Mg", "2c", 0.25, 0.25, 0.2673], ["Ni", "2c", 0.25, 0.25, 0.8273], ["Ge", "2a", 0.75, 0.25, 0], ["Ge", "2c", 0.25, 0.25, 0.5657]], "relaxed_in": "r²SCAN", "starting_structure": "a calculated one from the Alexandria database"}, "values": {"plasma_frequency_eV": 5.86, "rms_fermi_velocity_1e5_m_per_s": 8.29, "resistivity_times_mean_free_path_1e-16_ohm_m2": 12.2, "lowest_plasma_frequency_eV": 2.83, "highest_plasma_frequency_eV": 6.89, "resistivity_times_mean_free_path_along_best_axis_1e-16_ohm_m2": 8.91, "resistivity_times_mean_free_path_along_worst_axis_1e-16_ohm_m2": 48.0}, "ground_state": {"method": "r²SCAN", "program": "dft", "energy_above_hull_meV_per_atom": 104, "magnetic_order": "none"}, "notes_on_the_results": {"notes": ["The plasma frequency is 6.89 eV in the ab plane and 2.83 along c, with a root mean square of 5.86. On their own k-mesh, these sums have 0.30 states per eV and atom at the Fermi level.", "The resistivity times λ is 8.91 × 10⁻¹⁶ Ω m² in the ab plane and 48.0 along c, with a harmonic mean of 12.2.", "The remaining notes are on the crystal's structure and ground state.", "Another structure of this formula, one from Alexandria in space group Cmcm, lies 18 meV per atom below the crystal."]}, "run_times": {"this_property": ["r²SCAN single point with band energies, 2 runs (8 atoms, 384 k-points): 15 s (bands at 72 k-points) and 17 s (bands at 165 k-points) on 4 vCPUs (Intel Xeon).", "r²SCAN single point with band energies (8 atoms, 384 k-points, bands at 320 k-points): 44 s on 16 vCPUs (Intel Xeon).", "BoltzTraP2, band interpolation and Boltzmann transport, 2 runs (8 atoms, 5 bands): 5 s (165 irreducible k-points) and 6 s (72 irreducible k-points) on 4 vCPUs (AMD EPYC).", "Together these used 15 vCPU-minutes."]}}